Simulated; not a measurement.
{"formula": "RhAl", "space_group": "Pm-3m", "property": "thermal expansion", "method": {"name": "the quasi-harmonic approximation to first order (Grüneisen's relation), by finite displacements in r²SCAN", "program": "The DFT code for the forces and stresses, with our own scripts for the phonons and their sums", "known_error": "In our test of r²SCAN on 24 metals, mostly elements, the mean coefficient near 300 K was typically 10% from the measured one, and nine in ten were within 27%."}, "notes": ["The phonons are frozen waves at 5 special wavevectors, in supercells of up to 8 atoms, with the crystal pulled and pushed by up to 0.8%.", "The modes and the stiffness are kept as at 0 K, so above 300 K a real crystal's coefficient usually rises further than these do.", "The full quasi-harmonic approximation, which lets the crystal soften as it swells and here, as a simplification, takes each frequency as a straight line in the strain, is no surer than the first order.", "In our test, a finer set of wavevectors typically moved the Grüneisen parameter of a group of modes by under 0.1, but by up to 0.4, and its mean frequency by up to 6%.", "The listed modes are at the volume of 0 K, and their Grüneisen parameters are for pressure from all sides. A single mode's is less sure than a group's, above all at a low frequency.", "Left out are defects, melting and other changes of phase, and any anharmonicity beyond the modes' shift with strain.", "A mean coefficient is over the directions, and at one temperature unless a range is named. The bulk moduli are Reuss's bound. Those at 0 and 300 K are the static lattice's at those temperatures' volumes, so they have only the softening that comes from swelling. The modes are grouped by frequency, and their Grüneisen parameters are weighted by heat capacity. Those, the thermal pressures and any compliances are at the volume of 0 K with zero-point motion, and the mean coefficient is the thermal pressure over three times the modulus there.", "Wavevectors q are in the reciprocal axes of the conventional cell."], "structure": {"cell": {"a": 2.978}, "sites": [["Rh", "1a", 0, 0, 0], ["Al", "1b", 0.5, 0.5, 0.5]], "relaxed_in": "r²SCAN", "starting_structure": "a calculated one from the Materials Project"}, "values": {"mean_linear_expansion_at_300_K_1e-6_per_K": 8.6, "mean_linear_expansion_by_temperature_1e-6_per_K": {"100 K": 4.2, "200 K": 7.5, "300 K": 8.6, "400 K": 9.1, "500 K": 9.3, "700 K": 9.6, "1000 K": 9.7, "1300 K": 9.9}, "mean_linear_expansion_from_300_to_1000_K_1e-6_per_K": 9.4, "fully_quasi_harmonic_expansion_at_300_K_1e-6_per_K": 9.0, "electrons_part_of_expansion_1e-6_per_K": 0.1, "mean_gruneisen_parameter_at_300_K": 1.93, "mean_frequency_by_half_of_the_modes_cm-1": {"lower": 159, "upper": 314}, "gruneisen_parameter_by_half_of_the_modes": {"lower": 1.9, "upper": 2.0}, "part_of_mean_expansion_by_half_of_the_modes_1e-6_per_K": {"lower": 4.4, "upper": 4.1}, "thermal_pressure_at_300_K_MPa_per_K": 5.4, "zero_point_swelling_percent_of_volume": 0.49, "volume_at_300_K_Å3_per_atom": 13.33, "density_at_300_K_g_per_cm3": 8.09, "static_bulk_modulus_GPa": 214, "bulk_modulus_at_0_K_GPa": 210, "bulk_modulus_at_300_K_GPa": 206, "heat_capacity_at_constant_pressure_at_300_K_J_per_K_mol_atoms": 22.7, "specific_heat_at_300_K_J_per_g_K": 0.35, "electrons_part_of_heat_capacity_J_per_K_mol_atoms": 0.2, "calculated_wavevectors": [{"at": "q = (1/4, 0, 0)", "percent_of_zone": 12.5, "modes_as_cm-1_and_gruneisen_parameter": [[97, 1.9], [97, 1.9], [161, 1.9], [283, 2.08], [283, 2.08], [353, 1.85]]}, {"at": "q = (1/4, 1/4, 0)", "percent_of_zone": 25.0, "modes_as_cm-1_and_gruneisen_parameter": [[121, 1.9], [128, 1.3], [185, 2.05], [276, 2.04], [312, 2.22], [346, 1.68]]}, {"at": "q = (1/2, 1/4, 0)", "percent_of_zone": 25.0, "modes_as_cm-1_and_gruneisen_parameter": [[143, 2.1], [163, 1.9], [190, 1.54], [270, 1.96], [314, 2.11], [358, 1.88]]}, {"at": "q = (1/2, 1/4, 1/4)", "percent_of_zone": 25.0, "modes_as_cm-1_and_gruneisen_parameter": [[169, 1.8], [169, 2.4], [186, 1.62], [305, 2.22], [306, 1.82], [341, 1.96]]}, {"at": "q = (1/2, 1/2, 1/4)", "percent_of_zone": 12.5, "modes_as_cm-1_and_gruneisen_parameter": [[169, 2.4], [190, 1.8], [190, 1.8], [298, 1.89], [332, 2.04], [332, 2.04]]}]}, "measured": ["Measured: density 8.1 g/cm³ (X-ray)."], "ground_state": {"method": "r²SCAN", "program": "dft", "energy_above_hull_meV_per_atom": 0, "magnetic_order": "none"}, "notes_on_the_results": {"notes": ["The wavevectors were chosen by the learned potentials PET-OMAD and PET-MAD, which give 9.6 and 9.9 × 10⁻⁶/K for the mean coefficient, on structures that the potentials relaxed and DFT didn't. In our tests such a set typically missed a denser one's mean coefficient by 1%, and one time in ten by 4%.", "No mode at these wavevectors has a negative Grüneisen parameter.", "In DFT the crystal has no imaginary mode at the wavevectors that were calculated for these numbers, near the volume that zero-point motion gives it. The electrons are smeared by 0.25 eV, which can hide an instability that comes from states near the Fermi level. The crystal is stable throughout the zone in the learned potentials PET-OMAD, PET-MAD and PET-OMat, on structures that the potentials relaxed and DFT didn't.", "A separate calculation of its harmonic spectrum, by frozen waves, found no imaginary mode at its own wavevectors."]}, "run_times": {"this_property": ["The learned potential PET-OMAD, relaxation, and quasi-harmonic phonons in supercells (2-atom unit cell): 31 s on 4 vCPUs (AMD EPYC).", "The learned potential PET-MAD, relaxation, and quasi-harmonic phonons in supercells (2-atom unit cell): 43 s on 4 vCPUs (AMD EPYC).", "The learned potential PET-OMat, relaxation, and quasi-harmonic phonons in supercells (2-atom unit cell): 30 s on 4 vCPUs (AMD EPYC).", "r²SCAN single point, 16 runs: from 8 s (2 atoms, 8,788 k-points) to 29 s (8 atoms, 280 k-points) on 4 vCPUs (AMD EPYC), summing to 5.1 min.", "Together these used 27 vCPU-minutes."]}}